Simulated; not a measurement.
{"subject": "Segregation of Ru in place of Al to the coincidence interface of Al3Sc(111) with two sheets of graphene", "series": ["Guests in place of Al at the coincidence interface of Al3Sc(111) with two sheets of graphene, in which the guest changes", "Ru in place of Al at the interfaces of Al3Sc (L12), in which the other material or the faces that meet changes"], "method": "Plane-wave PAW r²SCAN+rVV10, at a cutoff of 450 eV, with no spin–orbit coupling, zero-point energy or entropy. The periodic cell has 136 sites and one guest for every 0.87 nm² of the interface, 10.0 Å from its images. Its size is fixed, and its second interface, whose atoms are held, is 15.6 Å away across the Al3Sc. The learned potential PET-MAD proposed forms at the interface from 57 starts. r²SCAN+rVV10 relaxed 7 of those forms, mostly the likeliest to be lowest. The perfect crystal, in a cell of 108 sites, was searched likewise. Throughout, the perfect crystal included, the guest replaces one Al atom. It may prefer another sort of site, which isn't compared here. A guest beside a vacancy wasn't tried, and a large one may lie lower there. Nor was it tried on the sites of the C or inside that, where it may lie lower. Relaxations ran to 0.015 eV/Å, looser than the program's default, on 4 k-points with a Gaussian smearing of 0.25 eV. Each energy is a single point on 28 k-points, at a smearing of 0.15 eV, with a search for lower electronic states, extrapolated to no smearing. In those the program solves a few k-points and interpolates to the rest, which isn't its default, and the search's trials take a coarser mesh. The other cells' meshes are about as dense. The other methods are such single points on r²SCAN+rVV10's lowest structures, scaled to their own volume of Al3Sc: rev-vdW-DF2 (390 eV, lengths × 1.0035) and RPBE+D4 (390 eV, lengths × 0.9961). Neighbours are an element's atoms up to 1.25 times as far as its nearest. A segregation energy is a form's energy less that of the guest's lowest form in the perfect crystal, so a negative one means that the interface binds it. Whether the guest would dissolve or precipitate isn't tested.", "known_errors": "In our tests on 6 cases at interfaces, twice the area moved the lowest segregation energy by 0.04 eV on average (8% of the mean size, and at most 0.11 eV), and the change in the work of separation by 0.07 eV on average (8% of the mean size, and at most 0.18 eV). Harder searches on other potentials found a form over 0.05 eV lower, in the bulk or at the interface, in none of 20 random cases, and on the faces in 4 of 20. None of those tests had a compound wire or SiO2. ", "lab_check": "Too few measurements could be compared to pass or fail our segregation energies at interfaces. Against the only one, a loosely measured enthalpy at Al's interface with Al₂O₃, r²SCAN bound the guest too weakly, by 57% of the measured size.", "clean_interface": {"method": "r²SCAN+rVV10", "surface_cells_of_wire_and_partner": [3, 16], "angle_between_their_shortest_lattice_vectors_deg": 30.0, "wire_strain_percent": 0, "partner_principal_strains_percent": [1.8, 1.8], "wire_thickness_A": 15.6, "partner_thickness_A": 7.0, "wire_atoms_in_a_full_layer": 12, "wire_atoms_added_at_the_interface": 0, "wires_outer_layers": [{"atoms": 12, "spacing_from_the_partners_first_layer_A": 3.65}], "pairs_across_the_interface": {"Al-C": {"shortest_A": 3.61}, "Sc-C": {"shortest_A": 3.73}}, "work_of_separation_J_m2": 0.34, "work_of_parting_one_layer_within_the_wire_J_m2": 2.62, "found_by": "learned potentials' searches over translations and the number of the wire's formula units, with the lowest forms relaxed in r²SCAN+rVV10. The orientation and termination were chosen, and the interface was kept sharp."}, "doubts": ["Some of these results are doubtful; see the notes after them."], "in_the_perfect_crystal": [{"form": "in place of Al", "r²SCAN+rVV10": {"site_without_the_guest": {"neighbours": "4 Sc at a mean 2.89 Å and 8 Al at a mean 2.89 Å", "Voronoi_volume_A3": 17.0}, "guest_to_neighbours_A": {"Al": [2.75, 2.75, 2.75, 2.75, 2.76, 2.76, 2.76, 2.76], "Sc": [2.93, 2.93, 2.93, 2.93]}, "guest_Voronoi_volume_A3": 15.7, "largest_move_of_the_host_A": 0.13, "guest_Bader_charge_e": -2.51}}], "at_the_interface": [{"form": "in place of Al, 2.4 Å from the plane", "such_places_per_nm2": 3.47, "note": "The guest or the wire has displaced an atom of the other material, so the interface is no longer sharp.", "r²SCAN+rVV10": {"site_without_the_guest": {"neighbours": "6 Al at a mean 2.90 Å, 3 Sc at a mean 2.94 Å and 10 C at a mean 4.16 Å", "Voronoi_volume_A3": 21.4}, "guest_off_that_site_A": 3.07, "guest_to_neighbours_A": {"Al": [2.48, 2.53, 2.55, 2.7, 2.73, 2.76, 2.81, 2.88], "Sc": [3.4, 3.75, 3.84, 3.94]}, "guest_Voronoi_volume_A3": 18.1, "largest_move_of_the_host_A": 3.08, "guest_Bader_charge_e": -3.02, "segregation_energy_eV": 0.08}}, {"form": "in place of Al, 4.2 Å from the plane", "such_places_per_nm2": 3.47, "r²SCAN+rVV10": {"site_without_the_guest": {"neighbours": "8 Al at a mean 2.91 Å and 4 Sc at a mean 2.89 Å", "Voronoi_volume_A3": 17.2}, "guest_to_neighbours_A": {"Al": [2.78, 2.78, 2.78, 2.78, 2.79, 2.79, 2.83, 2.84], "Sc": [2.83, 2.9, 2.9, 2.93]}, "guest_Voronoi_volume_A3": 16.0, "largest_move_of_the_host_A": 0.15, "guest_Bader_charge_e": -2.31, "segregation_energy_eV": 0.41}}, {"form": "in place of Al, 4.2 Å from the plane (the tightest site)", "such_places_per_nm2": 3.47, "r²SCAN+rVV10": {"site_without_the_guest": {"neighbours": "8 Al at a mean 2.91 Å and 4 Sc at a mean 2.89 Å", "Voronoi_volume_A3": 17.2}, "guest_to_neighbours_A": {"Al": [2.77, 2.78, 2.78, 2.79, 2.79, 2.79, 2.83, 2.83], "Sc": [2.82, 2.9, 2.9, 2.94]}, "guest_Voronoi_volume_A3": 16.0, "largest_move_of_the_host_A": 0.15, "guest_Bader_charge_e": -2.31, "segregation_energy_eV": 0.41}}, {"form": "in place of Al, 4.2 Å from the plane", "such_places_per_nm2": 3.47, "r²SCAN+rVV10": {"site_without_the_guest": {"neighbours": "8 Al at a mean 2.91 Å and 4 Sc at a mean 2.89 Å", "Voronoi_volume_A3": 17.2}, "guest_to_neighbours_A": {"Al": [2.77, 2.78, 2.78, 2.78, 2.79, 2.79, 2.83, 2.83], "Sc": [2.82, 2.9, 2.9, 2.94]}, "guest_Voronoi_volume_A3": 16.0, "largest_move_of_the_host_A": 0.18, "guest_Bader_charge_e": -2.31, "segregation_energy_eV": 0.42}}, {"form": "in place of Al, 1.8 Å from the plane", "such_places_per_nm2": 3.47, "r²SCAN+rVV10": {"site_without_the_guest": {"neighbours": "6 Al at a mean 2.90 Å, 3 Sc at a mean 2.94 Å and 10 C at a mean 4.16 Å", "Voronoi_volume_A3": 21.4}, "guest_off_that_site_A": 0.37, "guest_to_neighbours_A": {"Al": [2.65, 2.65, 2.78, 2.79, 2.79, 2.8], "Sc": [2.66, 2.86, 2.87]}, "guest_Voronoi_volume_A3": 19.1, "largest_move_of_the_host_A": 0.19, "guest_Bader_charge_e": -2.23, "segregation_energy_eV": 0.78}}, {"form": "in place of Al, 1.8 Å from the plane (the roomiest site)", "such_places_per_nm2": 3.47, "r²SCAN+rVV10": {"site_without_the_guest": {"neighbours": "6 Al at a mean 2.90 Å, 3 Sc at a mean 2.94 Å and 10 C at a mean 4.16 Å", "Voronoi_volume_A3": 21.4}, "guest_off_that_site_A": 0.38, "guest_to_neighbours_A": {"Al": [2.64, 2.65, 2.78, 2.79, 2.79, 2.8], "Sc": [2.66, 2.86, 2.87]}, "guest_Voronoi_volume_A3": 19.1, "largest_move_of_the_host_A": 0.21, "guest_Bader_charge_e": -2.24, "segregation_energy_eV": 0.78}}, {"form": "in place of Al, 1.8 Å from the plane", "such_places_per_nm2": 3.47, "r²SCAN+rVV10": {"site_without_the_guest": {"neighbours": "6 Al at a mean 2.90 Å, 3 Sc at a mean 2.93 Å and 12 C at a mean 4.26 Å", "Voronoi_volume_A3": 21.3}, "guest_off_that_site_A": 0.38, "guest_to_neighbours_A": {"Al": [2.64, 2.65, 2.78, 2.79, 2.79, 2.8], "Sc": [2.65, 2.86, 2.87]}, "guest_Voronoi_volume_A3": 19.1, "largest_move_of_the_host_A": 0.21, "guest_Bader_charge_e": -2.23, "segregation_energy_eV": 0.79}}], "lowest_form": {"segregation_energy_eV": {"r²SCAN+rVV10": 0.41, "rev-vdW-DF2": 0.44, "RPBE+D4": 0.43}, "agreement": "The methods agree on the sign. In r²SCAN+rVV10, rev-vdW-DF2 and RPBE+D4 the guest prefers the bulk. They span 0.03 eV, or 7% of the largest."}, "cohesion": {"method": "The cell is parted between its two materials by 13 Å of vacuum, with a dipole correction, and relaxed. The change in the work of separation is the guest's energy on the faces less that in its lowest form at the interface (Rice and Wang's measure), so a positive one strengthens it and a negative one embrittles it. This is ideal brittle parting, with no plasticity, and it matters only as far as the guest gathers there. r²SCAN+rVV10 relaxed 2 of the potential's forms on the faces. The two materials stay joined at the cell's second interface.", "lab_check": "This sort missed its lab check, of the sign of a guest's effect on adhesion. With the guest in the lowest form that counted on either face, r²SCAN (in some cases r²SCAN+rVV10) had the right sign in 12 of 13 cases where it lowers a measured adhesion, and in 6 of 11 where it raises one (3 of 11 before we found values on oxides' faces unsound, and stopped counting them). With the guest kept on the wire's face those were 9 of 13 and 9 of 11. Most of the measurements are loose, and a bare face can be far more reactive than a real one.", "with_the_guest_on_the_face_of_the_wire": {"form": "in place of Al, 2.5 Å beneath the outermost plane of the face of Al3Sc", "r²SCAN+rVV10": {"site_without_the_guest": {"neighbours": "8 Al at a mean 2.91 Å and 4 Sc at a mean 2.88 Å", "Voronoi_volume_A3": 17.3}, "guest_to_neighbours_A": {"Al": [2.78, 2.78, 2.79, 2.79, 2.79, 2.79, 2.85, 2.85], "Sc": [2.8, 2.9, 2.9, 2.93]}, "guest_Voronoi_volume_A3": 16.0, "largest_move_of_the_host_A": 0.17, "guest_Bader_charge_e": -2.29, "change_in_work_function_eV": -0.06, "segregation_energy_eV": 0.44}, "change_in_work_of_separation_eV_per_guest": {"r²SCAN+rVV10": 0.03, "rev-vdW-DF2": 0.01, "RPBE+D4": -0.01}, "at_this_coverage": {"r²SCAN+rVV10": {"J_m2": 0.01, "percent_of_the_clean_work": 1.6}}, "agreement": "In r²SCAN+rVV10, rev-vdW-DF2 and RPBE+D4 the value is within 0.05 eV of zero."}, "with_the_guest_on_the_face_of_the_other_material": "No form there counted, so there's no value, though that parting may be the easier one."}, "structure": {"about": "The lowest form at the interface, relaxed in r²SCAN+rVV10, in Å, from the guest outwards. The interface is normal to z.", "cell": [[8.655, 4.997, 0.0], [-8.655, 4.997, 0.0], [0.0, 0.0, 22.606]], "atoms": "Ru 0.00 0.00 0.00; Al -1.38 -0.80 -2.28; Al 1.38 -0.80 -2.28; Al -1.40 -2.40 -0.01; Al 1.40 -2.40 -0.01; Al 1.37 2.43 0.01; Al -1.37 2.43 0.01; Al -1.37 0.88 2.32; Sc 0.00 -1.61 2.33; Al 1.38 0.88 2.32; Sc 2.90 0.04 -0.02; Sc -2.90 0.04 -0.02; Sc 0.00 1.70 -2.38; Al 0.00 -3.31 -2.39; Al 2.89 1.69 -2.38; Al -2.89 1.69 -2.38; Al 0.00 3.38 2.42; Al 2.92 -1.67 2.47; Al -2.92 -1.67 2.47; Al 4.30 -2.48 0.00; Al -4.30 -2.48 0.00; Al -1.47 -4.11 2.38; Sc 0.00 -4.97 -0.07; Al 1.47 -4.11 2.39; Al 4.30 -0.81 -2.38; Al -4.30 -0.81 -2.38; Sc 2.87 -3.31 -2.38; Sc -2.88 -3.31 -2.38; Al -1.44 0.85 -4.72; Al 1.44 0.85 -4.72; Sc 0.00 -1.65 -4.74; Al -4.35 0.89 2.44; Al 4.35 0.89 2.44; Al -2.87 -1.65 -4.74; Al 2.88 -1.65 -4.74; Al -5.79 0.07 0.00; Al 5.79 0.07 0.00; Al 0.00 3.34 -4.74; C -0.65 -0.33 6.05; C 0.07 0.91 6.06; C 0.07 -1.59 6.04; C 1.51 0.91 6.06; C -2.10 -0.34 6.06; Sc -5.78 -1.62 2.28; Sc 5.79 -1.62 2.29; C 1.51 -1.59 6.05; C -0.65 2.16 6.06; Al 1.45 -4.15 -4.75; Al -1.45 -4.14 -4.75; C 2.23 -0.34 6.06; Al 4.33 0.85 -4.74; Al -4.33 0.85 -4.74; C -0.65 -2.84 6.05; C -2.82 0.91 6.06; C -2.10 2.16 6.05; C 2.23 2.16 6.07; C -2.82 -1.59 6.07; C 0.07 3.41 6.06; C -2.10 -2.84 6.06; C 2.23 -2.84 6.06; C 3.67 -0.34 6.06; C 1.51 3.41 6.07; Al 0.00 -0.02 -7.13; C 0.07 -4.09 6.06; C 3.67 2.16 6.07; C 1.51 -4.08 6.07; C -4.26 0.91 6.07; C 4.40 0.91 6.07; C -4.26 -1.59 6.08; Sc -2.88 0.01 -7.07; Sc 2.88 0.01 -7.07; Al 7.21 -0.82 -2.38; Al -7.21 -0.82 -2.38; C 3.67 -2.84 6.07; Sc -5.76 -1.65 -4.74; Sc 5.76 -1.65 -4.74; C 4.39 -1.59 6.06; Al 1.42 -2.48 -7.14; Al -1.42 -2.47 -7.14; Al -1.46 2.52 -7.14; Al 1.47 2.53 -7.14; C -4.98 -0.34 6.08; C 5.84 0.91 6.06; C 5.84 -1.59 6.04; Sc 0.00 -4.99 -7.07; Al -4.34 -2.47 -7.14; Al 4.35 -2.47 -7.14; C -6.42 -0.34 6.07; C 6.56 -0.34 6.05; Al -5.77 -0.01 -7.14; Al 5.77 -0.02 -7.14; C -0.72 -0.41 9.40; C 0.72 -0.41 9.40; C -1.44 0.84 9.42; C 1.45 0.84 9.42; Sc 0.00 1.67 -9.44; C -1.44 -1.66 9.40; C 1.45 -1.66 9.40; C -0.72 2.09 9.43; C 0.73 2.09 9.43; Al -1.41 -0.84 -9.57; Al 1.42 -0.84 -9.57; C -0.72 -2.91 9.40; C 0.72 -2.91 9.40; C -2.88 0.84 9.42; C 2.89 0.84 9.42; C -2.88 -1.66 9.42; C 2.89 -1.66 9.42; C 8.00 -0.34 6.06; C -3.60 -0.41 9.42; C 3.61 -0.41 9.42; C -1.44 3.34 9.42; C 1.45 3.34 9.43; Al 0.00 -3.29 -9.57; Al -2.88 1.70 -9.58; Al 2.89 1.70 -9.58; C -3.60 2.09 9.42; C 3.61 2.09 9.43; C -1.44 -4.16 9.42; C 1.45 -4.16 9.42; Sc -2.88 -3.33 -9.44; Sc 2.89 -3.33 -9.44; C -3.60 -2.91 9.43; C 3.61 -2.91 9.43; Al -4.35 -0.84 -9.58; Al 4.36 -0.84 -9.58; C -5.04 -0.41 9.43; C 5.05 -0.41 9.42; C -5.77 0.84 9.43; C 5.77 0.84 9.43; C -5.77 -1.66 9.42; C 5.77 -1.66 9.42; Al -7.19 -0.84 -9.58; Al 7.19 -0.84 -9.58; C -7.93 -0.41 9.42; C 7.94 -0.41 9.42"}, "notes_on_the_results": {"doubts": ["A form at the interface that relaxed about 0.3 eV lower isn't counted, since in it the materials mixed."]}, "run_times": ["r²SCAN+rVV10 stresses of the perfect crystal, for its lattice, in the DFT code (4 atoms): 7 s on 16 vCPUs (AMD EPYC).", "relaxations with the learned potential PET-MAD, which propose the guest's sites, 3 runs (108 to 136 atoms): 47 to 384 s each on 16 vCPUs (AMD EPYC, Intel Xeon).", "r²SCAN+rVV10 relaxation, 17 runs (108 to 136 atoms): 106 to 897 s each on 8 vCPUs (AMD EPYC, Intel Xeon, Intel Xeon 6975P-C).", "r²SCAN+rVV10 single point, with a search for lower electronic states, in the DFT code, 2 runs (108 atoms): 251 to 282 s each on 8 vCPUs (AMD EPYC).", "rev-vdW-DF2 stresses of the perfect crystal, for its lattice, in the DFT code (4 atoms): 7 s on 16 vCPUs (AMD EPYC).", "rev-vdW-DF2 single point, with a search for lower electronic states, in the DFT code, 2 runs (108 atoms): 125 to 147 s each on 8 vCPUs (AMD EPYC).", "RPBE+D4 stresses of the perfect crystal, for its lattice, in the DFT code (4 atoms): 8 s on 16 vCPUs (AMD EPYC).", "RPBE+D4 single point, with a search for lower electronic states, in the DFT code, 2 runs (108 atoms): 73 to 178 s each on 8 vCPUs (AMD EPYC, Intel Xeon).", "r²SCAN+rVV10 single point, with a search for lower electronic states, in the DFT code, 9 runs (136 atoms): 293 to 866 s each on 16 vCPUs (AMD EPYC 9755, Intel Xeon, Intel Xeon 6975P-C).", "rev-vdW-DF2 single point, with a search for lower electronic states, in the DFT code, 2 runs (136 atoms): 138 to 207 s each on 16 vCPUs (AMD EPYC, AMD EPYC 9755).", "RPBE+D4 single point, with a search for lower electronic states, in the DFT code, 2 runs (136 atoms): 151 s each on 16 vCPUs (AMD EPYC 9755).", "r²SCAN+rVV10 single point, with a search for lower electronic states, in the DFT code (136 atoms): 46 s on one H100.", "rev-vdW-DF2 single point, with a search for lower electronic states, in the DFT code, 2 runs (136 atoms): 22 s each on one H100.", "RPBE+D4 single point, with a search for lower electronic states, in the DFT code, 2 runs (136 atoms): 18 to 23 s each on one H100."]}